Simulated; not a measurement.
{"conductor": "RuAl (CsCl type)", "grain_boundary": "asymmetric 61.9° boundary (1 -5 5)/(-7 -1 1) (Σ17)", "series": ["Asymmetric high-angle grain boundaries in RuAl (CsCl type)", "The asymmetric 61.9° boundary (1 -5 5)/(-7 -1 1) (Σ17) in cubic conductors"], "method_of_the_energies": "Plane-wave PAW DFT in our DFT code, at 0 K, without vibrations or spin–orbit coupling. The periodic cell has 312 atoms, and two boundaries about 17 Å apart, which an inversion makes alike. r²SCAN relaxed its atoms (to 0.015 eV/Å, on a coarser mesh, and without the program's test for saddles) and its third vector. The energies are single points on a mesh of 16 k-points in the whole zone, in a single layer along the normal, with a Gaussian smearing of 0.15 eV extrapolated to none, and with the search for lower electronic states on. Those in PBEsol and RPBE are on r²SCAN's structures, scaled evenly to each method's own bulk volume. The plane waves fade out smoothly around 450 eV in r²SCAN, 450 eV in PBEsol and 450 eV in RPBE. The boundary's energy is the excess over the perfect crystal, on the same k-points in the plane, so that much of their error cancels.", "method_of_the_resistance": "Landauer transmission at zero bias between two semi-infinite perfect crystals, from plane-wave PAW DFT in our DFT code, in r²SCAN, PBEsol and LAK (the meta-GGA of Lebeda, Aschebrock and Kümmel), all on one structure. The junction's potential comes from a slab of 446 atoms, with about 15 Å or more of each crystal, k-points that span 38 Å or more, a Gaussian smearing of 0.1 eV and no search for lower electronic states. Each crystal's potential comes from a bulk run of its own. The plane waves fade out smoothly around 450 eV in r²SCAN, 360 eV in PBEsol and 570 eV in LAK. The conductance per area, G, is averaged over the electrons' energies at 300 K, with the atoms at rest, and is summed over 38 inequivalent k-points in r²SCAN, on a fixed mesh of 12×6. With G₁ and G₂ the perfect crystals' ballistic conductances, the specific resistance is 1/G − (1/G₁ + 1/G₂)/2, a formula that takes the arriving electrons' directions to be randomised. 1 fΩ m² is 10⁻¹⁵ Ω m². The junction is one boundary of the periodic cell, cut midway to the next on each side, and not relaxed again. The program's second, refined self-consistent run was left out.", "structure_found_by": "Learned potentials only proposed the structures. 4 independent searches, and one more from their best, made 13,556 trials on the learned NEP89 and PET-MAD-XS, many with annealing, that varied the grains' slide and the boundary's number of atoms, and exchanged unlike atoms, at the crystal's own composition. The learned PET-MAD ranked the best, and another learned potential annealed the lowest again. r²SCAN relaxed 11 candidates, and this is the lowest that ended soundly, as the relaxation's mesh ranked them. No larger repeat was tried, and the search kept the boundary to a layer about 10 Å thick.", "tests": "These tests began from our usual meshes, which have a single layer of k-points along the normal. We tested one randomly drawn high-angle boundary in each of nine conductors, in r²SCAN. Grains about 1.7 times as thick changed the energy by at most 3%. Outside MoSi2, they changed the resistance by 4% in Cu and by under 2% in the rest. In six, 18 Å of each crystal in place of 11, and a finer sum over k-points, each changed the resistance by under 1%. MoSi2's changed by 7% with a longer slab and by 2% with a finer sum. Searches twice as long, from other seeds, changed the energy by at most 1.9% for eight boundaries in elemental metals and eight in compounds, but two of their resistances by 5 and 9%. For one boundary each in CoAl, RhAl, IrAl, NiSi and NiSi2, 22 Å of each crystal in place of 15 changed the resistance by at most 0.4%, though a crystal's potential had strayed by up to 0.5 eV. On 15 ordered grain boundaries in 11 conductors, 25 Å of each crystal in the slab changed the resistance by at most 0.5%. As a second code, SIESTA with TBtrans repeated 21 of our smaller general boundaries and faults in PBEsol, on the same structures and by the same formula. Of those, 9 had guests, and all were drawn at random. Our DFT code's whole resistance differed from SIESTA's by a median 0.9%, and by at most 19%.", "lab_check": "We found no usable measurement of the resistance of a boundary or fault in such a compound. On elemental metals' clean boundaries this method missed its lab check, as in earlier studies, since real polycrystals resisted up to several times as much. These energies haven't been compared with measurements.", "geometry": {"chosen": "At random, from the boundaries with unlike planes on the two sides that fit a small periodic cell, are turned by over 15° and lie over 10° from a symmetric one, leaving out those near Σ3 to Σ11. It stands for a general boundary, but isn't a draw from a real film's.", "lower grain": {"plane": "(1 -5 5)", "along_x": "[0 -1 -1]"}, "upper grain": {"plane": "(-7 -1 1)", "along_x": "[0 -1 -1]"}, "disorientation_deg": 61.9, "that_smallest_equivalent_rotation's_axis_from_the_boundary's_normal_deg": 37, "sigma": 17, "largest_strain_of_either_grain_in_the_plane_percent": 0.0, "r²SCAN_lattice_constants_A": [2.983, 2.983, 2.983]}, "doubts": ["Some of these results are doubtful; see the notes after them."], "energy_J_m2": {"r²SCAN": 1.63, "PBEsol": 1.63, "RPBE": 1.46}, "resistance": {"r²SCAN": {"specific_resistance_fOhm_m2": 2.15, "conductance_per_fOhm_m2": 0.3444, "perfect_crystal's_ballistic_conductance_per_fOhm_m2": {"lower grain": 1.37, "upper grain": 1.28}, "percent_of_channels_reflected": {"lower grain": 74.8, "upper grain": 73.1}, "percent_that_must_reflect_for_want_of_a_channel_at_the_same_wavevector_of_this_cell": {"lower grain": 8.0, "upper grain": 2.0}, "change_in_the_resistance_on_every_other_k_point_percent": -0.7}, "PBEsol": {"specific_resistance_fOhm_m2": 2.04, "conductance_per_fOhm_m2": 0.3584, "perfect_crystal's_ballistic_conductance_per_fOhm_m2": {"lower grain": 1.37, "upper grain": 1.29}, "percent_of_channels_reflected": {"lower grain": 73.8, "upper grain": 72.2}, "percent_that_must_reflect_for_want_of_a_channel_at_the_same_wavevector_of_this_cell": {"lower grain": 8.0, "upper grain": 3.0}, "change_in_the_resistance_on_every_other_k_point_percent": -0.4}, "LAK": {"specific_resistance_fOhm_m2": 2.29, "conductance_per_fOhm_m2": 0.3279, "perfect_crystal's_ballistic_conductance_per_fOhm_m2": {"lower grain": 1.37, "upper grain": 1.27}, "percent_of_channels_reflected": {"lower grain": 76.0, "upper grain": 74.3}, "percent_that_must_reflect_for_want_of_a_channel_at_the_same_wavevector_of_this_cell": {"lower grain": 9.0, "upper grain": 2.0}, "change_in_the_resistance_on_every_other_k_point_percent": -0.1}}, "its_range_across_methods_as_percent_of_their_mean": 11.9, "resistivity_that_one_such_boundary_across_a_line_every_10_nm_would_add_uOhm_cm": {"r²SCAN": 21.5, "PBEsol": 20.4, "LAK": 22.9}, "resistance_over_that_of_a_wall_that_scatters_every_electron_at_random": {"r²SCAN": 2.8, "PBEsol": 2.7, "LAK": 3.0}, "copper_by_the_same_methods": {"of": "the same boundary", "specific_resistance_fOhm_m2": {"r²SCAN": 0.145, "PBEsol": 0.145, "LAK": 0.148}, "this_one's_over_that": {"r²SCAN": 15, "PBEsol": 14, "LAK": 15}}, "another_form_of_this_boundary": {"about": "In r²SCAN, the highest form on which one of the searches ended, as the relaxation's mesh ranked them.", "energy_J_m2": 1.71, "specific_resistance_fOhm_m2": 1.77}, "the_boundary": {"about": "In r²SCAN, against the perfect crystal with as many atoms. An atom is disturbed if its dozen or so nearest neighbours lie, as a root mean square, over 0.26 Å from their places on either side, where one of the wrong element counts as missing.", "repeat's_area_A2": 127.1, "excess_volume_A3_per_A2": 0.39, "disturbed_atoms_per_nm2": 42.5, "thickness_of_their_layer_A": 7.0, "change_in_pairs_within_2.78_A_per_nm2": {"Al–Al": 1.6, "Al–Ru": -37.8, "Ru–Ru": 15.7}, "shortest_distances_A": {"Al–Al": {"here": 2.64, "in_the_bulk": 2.98}, "Al–Ru": {"here": 2.39, "in_the_bulk": 2.58}, "Ru–Ru": {"here": 2.29, "in_the_bulk": 2.98}}, "roomiest_hole's_distance_to_its_atoms_A": {"here": 2.12, "in_the_bulk": 1.67}}, "structure": {"repeat_in_the_plane_A": [[8.4373, 0.0, 0.0], [2.1093, 15.0636, 0.0]], "lower_crystal": {"fills_the_heights_below_A": -0.104, "vectors_A": [[-4.2186, 0.0, 0.0], [-2.1093, -15.0636, 0.0], [0.0, 2.9536, 0.4177]], "atoms_A": [["Ru", 1.055, 7.532, 0.0], ["Al", -1.055, 9.009, 0.209]]}, "atoms_between_A": [["Ru", 1.055, 7.532, 0.0], ["Ru", 5.273, 7.532, 0.0], ["Al", 7.383, 8.981, 0.257], ["Al", 3.164, 8.978, 0.265], ["Ru", 9.491, 10.484, 0.506], ["Ru", 5.275, 10.484, 0.507], ["Al", 7.382, 11.983, 0.666], ["Al", 3.165, 11.979, 0.674], ["Ru", 9.492, 13.426, 0.912], ["Ru", 5.274, 13.429, 0.916], ["Al", 7.383, 14.896, 1.008], ["Al", 3.164, 14.9, 1.014], ["Ru", 7.382, 1.319, 1.217], ["Ru", 3.165, 1.321, 1.233], ["Al", 5.274, 2.836, 1.37], ["Al", 1.056, 2.837, 1.373], ["Ru", 7.383, 4.317, 1.604], ["Ru", 3.165, 4.315, 1.617], ["Al", 5.274, 5.772, 1.837], ["Al", 1.055, 5.772, 1.837], ["Ru", 7.383, 7.179, 2.094], ["Ru", 3.164, 7.174, 2.1], ["Al", 5.273, 8.672, 2.335], ["Al", 9.494, 8.673, 2.335], ["Ru", 7.384, 10.204, 2.529], ["Ru", 3.165, 10.2, 2.532], ["Al", 5.274, 11.684, 2.866], ["Al", 9.494, 11.685, 2.868], ["Ru", 7.384, 13.148, 3.012], ["Ru", 3.165, 13.15, 3.012], ["Al", 9.493, 14.62, 3.192], ["Ru", 5.269, 1.051, 3.204], ["Ru", 1.062, 1.052, 3.207], ["Al", 5.275, 14.614, 3.212], ["Al", 7.384, 2.561, 3.387], ["Al", 3.165, 2.58, 3.427], ["Ru", 5.283, 4.055, 3.694], ["Ru", 1.047, 4.055, 3.695], ["Al", 7.384, 5.443, 4.033], ["Al", 3.165, 5.439, 4.067], ["Al", 7.384, 8.361, 4.234], ["Al", 3.165, 8.349, 4.242], ["Ru", 5.277, 6.891, 4.295], ["Ru", 1.053, 6.892, 4.295], ["Ru", 5.272, 9.841, 4.688], ["Ru", 9.496, 9.843, 4.689], ["Al", 3.165, 11.361, 4.809], ["Al", 7.384, 11.354, 4.814], ["Al", 7.389, 14.536, 5.127], ["Al", 3.16, 14.535, 5.128], ["Al", 5.268, 2.273, 5.309], ["Al", 1.063, 2.274, 5.31], ["Ru", 7.384, 0.956, 5.372], ["Ru", 9.492, 12.97, 5.394], ["Ru", 5.276, 12.958, 5.398], ["Ru", 3.165, 0.939, 5.403], ["Ru", 7.384, 3.564, 5.857], ["Ru", 3.165, 3.557, 5.86], ["Al", 1.086, 5.009, 6.098], ["Al", 5.245, 5.009, 6.098], ["Al", 5.279, 7.924, 6.531], ["Al", 9.49, 7.924, 6.532], ["Ru", 3.165, 9.253, 6.589], ["Ru", 7.385, 9.234, 6.592], ["Al", 9.492, 10.9, 6.856], ["Al", 5.276, 10.894, 6.857], ["Ru", 3.166, 6.465, 6.918], ["Ru", 7.385, 6.392, 6.934], ["Al", 3.164, 12.928, 7.216], ["Al", 7.386, 12.929, 7.217], ["Al", 5.276, 14.874, 7.509], ["Al", 9.492, 14.946, 7.519], ["Ru", 5.379, 2.042, 7.716], ["Ru", 0.952, 2.041, 7.719], ["Ru", 7.385, 3.982, 8.215], ["Al", 3.168, 4.108, 8.229], ["Ru", 7.383, 10.682, 8.37], ["Ru", 3.165, 10.682, 8.374], ["Ru", 9.495, 12.658, 8.574], ["Ru", 5.274, 12.644, 8.586], ["Al", 5.276, 6.121, 8.695], ["Al", 1.056, 6.121, 8.695], ["Ru", 3.163, 14.819, 8.966], ["Ru", 7.387, 14.817, 8.968], ["Al", 3.167, 8.113, 9.09], ["Al", 7.384, 8.123, 9.092], ["Ru", 3.166, 1.762, 9.22], ["Ru", 7.384, 1.71, 9.37], ["Ru", 0.997, 3.729, 9.675], ["Ru", 5.336, 3.729, 9.676], ["Al", 9.493, 10.284, 9.717], ["Al", 5.276, 10.278, 9.721], ["Ru", 3.166, 5.797, 10.06], ["Ru", 7.385, 5.805, 10.06], ["Al", 7.387, 12.483, 10.159], ["Al", 3.164, 12.484, 10.161], ["Al", 5.275, 14.461, 10.444], ["Al", 9.494, 14.409, 10.473], ["Ru", 9.486, 7.884, 10.587], ["Ru", 5.284, 7.882, 10.588], ["Al", 5.247, 1.446, 10.873], ["Al", 1.086, 1.445, 10.873], ["Ru", 3.166, 9.944, 11.016], ["Ru", 7.386, 9.952, 11.02], ["Al", 3.166, 3.485, 11.218], ["Al", 7.385, 3.499, 11.255], ["Ru", 5.276, 12.083, 11.511], ["Ru", 9.494, 12.072, 11.517], ["Al", 5.274, 5.555, 11.618], ["Al", 1.059, 5.555, 11.619], ["Ru", 7.381, 14.177, 11.938], ["Ru", 3.17, 14.177, 11.938], ["Al", 3.166, 7.593, 12.038], ["Al", 7.385, 7.613, 12.067], ["Ru", 7.385, 1.151, 12.278], ["Ru", 3.167, 1.156, 12.293], ["Al", 5.276, 9.703, 12.505], ["Al", 9.494, 9.696, 12.507], ["Ru", 1.064, 3.228, 12.681], ["Ru", 5.269, 3.229, 12.681], ["Al", 3.169, 11.757, 12.934], ["Al", 7.383, 11.761, 12.936], ["Ru", 3.167, 5.279, 13.085], ["Ru", 7.385, 5.284, 13.086], ["Al", 5.276, 13.848, 13.365], ["Al", 9.495, 13.848, 13.367], ["Ru", 5.272, 7.338, 13.531], ["Ru", 1.061, 7.335, 13.532], ["Al", 1.054, 0.878, 13.78], ["Al", 5.28, 0.879, 13.781], ["Ru", 3.167, 9.394, 13.959], ["Ru", 7.385, 9.401, 13.965], ["Al", 7.385, 2.926, 14.157], ["Al", 3.167, 2.932, 14.161], ["Ru", 9.494, 11.473, 14.398], ["Ru", 5.276, 11.475, 14.401], ["Al", 5.275, 4.992, 14.568], ["Al", 1.059, 4.99, 14.568], ["Ru", 7.386, 13.549, 14.813], ["Ru", 3.166, 13.547, 14.813], ["Al", 7.386, 7.048, 14.99], ["Al", 3.167, 7.044, 14.992], ["Ru", 3.167, 0.563, 15.214], ["Ru", 7.386, 0.56, 15.22], ["Al", 5.275, 9.11, 15.421], ["Al", 9.496, 9.11, 15.423], ["Ru", 1.057, 2.637, 15.625], ["Ru", 5.277, 2.639, 15.627], ["Al", 3.166, 11.173, 15.844], ["Al", 7.386, 11.178, 15.848], ["Ru", 7.386, 4.697, 16.037], ["Ru", 3.168, 4.696, 16.041], ["Al", 9.495, 13.249, 16.269], ["Al", 5.277, 13.253, 16.27], ["Ru", 1.058, 6.76, 16.462], ["Ru", 5.278, 6.761, 16.462], ["Al", 5.272, 0.259, 16.676], ["Al", 1.063, 0.258, 16.676]], "upper_crystal": {"fills_the_heights_above_A": 16.781, "vectors_A": [[-4.2186, 0.0, 0.0], [-2.1093, -15.0636, 0.0], [2.1093, 2.0676, 0.4177]], "atoms_A": [["Ru", 7.386, -0.037, 18.138], ["Al", 5.277, 0.258, 16.676]]}}, "notes_on_the_results": {"doubts": ["Fewer than two of the independent searches ended on a form that r²SCAN puts within 0.03 J/m² of this one, so a lower one may well exist.", "In r²SCAN and PBEsol: a crystal's potential in the slab strays from its bulk's by over 0.15 eV somewhere, so the slab may be too short."]}, "run_times": ["r²SCAN relaxation of the bulk, in our DFT code (2 atoms): 8 s on 16 vCPUs (AMD EPYC).", "search for the boundary's low forms, on the learned potentials NEP89, PET-MAD-XS and PET-MAD, 5 runs: 6,975 to 7,026 s each on 32 vCPUs (AMD EPYC, Intel Xeon).", "anneals by molecular dynamics, and relaxations with a learned potential, and not DFT, 3 runs (284 to 312 atoms): 653 to 748 s each on one shared H100.", "r²SCAN relaxation of a form of the boundary, in our DFT code, 11 runs (284 to 312 atoms): 14 to 22 s each on one H100.", "r²SCAN single points of the grains' perfect crystals, in our DFT code, 2 runs (2 atoms): 9 to 17 s each on one H100.", "r²SCAN single point of the bicrystal, in our DFT code, 2 runs (284 to 312 atoms): 111 to 237 s each on one H100.", "PBEsol relaxation of the bulk, in our DFT code (2 atoms): 6 s on 16 vCPUs (AMD EPYC).", "PBEsol single point of the bicrystal, in our DFT code (312 atoms): 63 s on one H100.", "PBEsol single points of the grains' perfect crystals, in our DFT code (2 atoms): 16 s on one H100.", "RPBE relaxation of the bulk, in our DFT code (2 atoms): 6 s on 16 vCPUs (AMD EPYC).", "RPBE single point of the bicrystal, in our DFT code (312 atoms): 70 s on one H100.", "RPBE single points of the grains' perfect crystals, in our DFT code (2 atoms): 12 s on one H100.", "r²SCAN transmission in our DFT code, 2 runs (432 to 446 atoms): 273 to 291 s each on one H100.", "PBEsol transmission in our DFT code (446 atoms): 265 s on one H100.", "LAK transmission in our DFT code (446 atoms): 671 s on one H100."]}